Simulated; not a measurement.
{"film": "amorphous In–Ga–Zn oxide (In:Ga:Zn = 4:1:1)", "defect": "an oxygen vacancy", "method": "Plane-wave PAW DFT in VASP 6.6.1, with the potentials In_d, Ga_d_GW, Zn, O and H, at 450 eV, in a periodic amorphous cell of about 72 metal atoms, made self-consistent at the one k-point (¼, ¼, ¼). Each run begins with a rough one in PBEsol, which in a charged cell gives a BRMIX warning, as it starts from neutral atoms. Every run is a single point at a structure that r²SCAN relaxed in our DFT code, in a cell that a learned potential had quenched. A defect's structure is a minimum from a search about one site. It needn't be the lowest there, nor its charge the stable one. The cell has one defect for about 100 O, and a uniform background cancels any charge. Its O are matched to the perfect film's by the least movement, which also names any vacant site, and a distance from the defect is from the nearest of that site and its H. The O K edge is the absorption of X-rays by one O's 1s electron, in the dipole approximation, as the mean of three polarisations. The cell is made self-consistent, without spin, with a whole 1s electron or half of one taken from that O and from the cell, in the meta-GGA r²SCAN or LAK. With that density held, the empty levels are found at four special k-points. A line's energy is its level, plus the cost in total energy of the whole hole in the same functional, plus one constant for each method, which puts crystalline ZnO's highest peak at 537.6 eV, the median of seven published spectra, which span 1.1 eV. Lines are Gaussians, 1 eV wide at half height, and there are no vibrations or excitations of a second electron. Everything is for 528 to 548 eV. The edge is where the cross-section first reaches 0.25 Mb, the mean energy is weighted by it, and a peak is a maximum that stands out by 3% of the highest. An initial-state shift is the depth of r²SCAN's 1s level with no hole, less the mean in the perfect cell. For that, the levels of the half of the atoms that lie furthest from the defect are aligned with the perfect cell's. The O is the hydroxyl's, or at a vacancy the one within 4 Å whose level the vacancy changes most, up or down. It's compared with the O at the same site of the perfect film. A film's spectrum would be the mean over all its O. The initial-state shifts aren't corrected for the charged defect's periodic images or background. In, Ga and Zn count as bonded to O within 2.65, 2.35 and 2.5 Å, and to H within 2.45, 2.2 and 2.25, and H to O within 1.3.", "film's_making": "The film is modelled by 7 cubic, periodic and stoichiometric cells of 174 atoms, with no surface and no hydrogen of their own. A learned potential cooled each from a melt, at 10 K/ps from 1,900 to 700 K, at no pressure. 1 more of this film's cells was dropped for beginning to crystallise. r²SCAN relaxed the cells to zero pressure, though a cube keeps a shear stress of about 1 GPa, and aged them: it put a vacancy (neutral, and +2) or a proton at each O, or a hydride beside each metal atom, relaxed, undid that and relaxed again, and kept any form that was over 0.04 eV lower with no O–O or metal–metal bond. A wider search can still find lower ones. A sputtered or ALD film isn't made so, and its structure may differ.", "known_errors": "At three sites in r²SCAN with a whole hole, a 3×3×3 mesh in place of the four k-points changed the cross-section by 1% on average, and moved the edge and peaks by at most 0.1 eV, though a faint peak can come or go. No larger cell was tried, and no second code has repeated a spectrum.", "lab_check": "Six measured peaks of crystalline β-Ga₂O₃, In₂O₃ and Mg(OH)₂ were compared with our nearest ones. On the scale that we had fixed beforehand, from the highest peaks of ZnO and MgO, r²SCAN's with a whole hole were 1.0 eV off on average, or 30% of the peaks' spacing, which misses our bar of 15%. That matched different peaks of MgO, so after seeing the spectra we set the scale here on ZnO alone. On it the miss is 0.5 eV (15%) with a whole hole in either functional, which is no fresh test. Half a hole does as well on the oxides, but gives no separate first peak in the hydroxide. The heights weren't checked, and we found no measured spectrum of a film like these or of a defect.", "series": "O K edges: oxygen vacancies in amorphous In–Ga–Zn oxide (In:Ga:Zn = 4:1:1)", "cell": {"name": "cell 1, site 126", "atoms_with_no_defect": "In48 Ga12 Zn12 O102", "side_Å": 13.16, "film's_density_g/cm³": 6.37}, "charge": "+2", "metals_about_the_vacant_site_in_the_perfect_film": "InGaZn2", "atoms_within_4_Å_of_the_defect_or_described_below,_by_their_numbers_in_this_cell,_xyz_in_Å": "the vacant site: 0.00 0.00 0.00; In 27: 1.44 -1.64 0.84; Zn 65: 1.11 0.48 -2.12; Zn 70: -1.65 -0.49 -1.79; O 109: 1.69 -1.38 -1.29; O 91: -0.70 1.04 -2.44; O 157: -1.71 0.56 2.20; O 113: -2.98 -0.41 -0.34; Ga 59: -2.76 1.04 0.78; O 77: -1.00 -2.37 -1.76; O 140: 2.91 -0.25 1.20; Zn 63: -0.65 -0.73 3.05; O 74: 2.06 2.41 0.71; O 101: 0.04 -3.04 1.16; O 147: -2.07 2.56 0.09; Zn 61: -1.89 2.60 -1.85; O 104: 1.06 -1.54 3.20; O 79: 2.81 1.26 -2.08; Zn 60: 0.56 -2.26 -2.92; In 24: 3.66 1.18 -0.14; Zn 69: -1.02 3.54 1.49; In 31: -1.51 -3.69 0.03", "about_this_form": ["The film doesn't go back once this defect is undone, so its changes include a lasting rearrangement."], "O": "atom 109", "is": "the most changed O within 4 Å", "neighbours_(and_how_many_O_each_metal_has)": "Ga at 1.86 Å (4 O), Zn at 2.12 Å (4 O), In at 2.16 Å (5 O), Zn at 2.18 Å (4 O)", "from_the_defect_Å": 2.54, "in_the_perfect_film": "Ga at 1.80 Å (4 O), Zn at 1.97 Å (4 O), In at 2.13 Å (6 O)", "moved_from_there_Å": 0.61, "initial-state_shift_in_r²SCAN_eV": 0.84, "of_which_the_change_from_the_perfect_film_eV": 1.1, "absorption_in_the_perfect_film": {"cross-section_in_Mb_at_every_0.5_eV_from_528_eV": {"r²SCAN, whole hole": "0.00 0.00 0.00 0.00 0.00 0.01 0.04 0.09 0.19 0.32 0.53 0.73 0.87 0.93 0.99 1.05 1.08 1.01 0.88 0.77 0.80 0.83 0.71 0.54 0.45 0.44 0.42 0.37 0.36 0.35 0.33 0.29 0.25 0.26 0.28 0.28 0.28 0.28 0.28 0.30 0.34", "r²SCAN, half a hole": "0.00 0.00 0.00 0.00 0.01 0.04 0.07 0.13 0.19 0.29 0.42 0.55 0.70 0.87 0.99 1.04 1.14 1.18 1.07 1.01 1.09 1.14 1.04 0.78 0.65 0.61 0.53 0.49 0.48 0.47 0.40 0.32 0.31 0.33 0.33 0.33 0.31 0.31 0.31 0.35 0.40", "LAK, whole hole": "0.00 0.00 0.00 0.00 0.00 0.01 0.04 0.10 0.19 0.33 0.52 0.72 0.85 0.93 0.98 1.05 1.08 1.01 0.87 0.74 0.76 0.79 0.69 0.53 0.44 0.43 0.41 0.36 0.35 0.33 0.32 0.28 0.24 0.25 0.27 0.27 0.26 0.26 0.28 0.29 0.33"}, "peaks_in_eV_(and_Mb)": {"r²SCAN, whole hole": "535.9 (1.09), 538.4 (0.84)", "r²SCAN, half a hole": "536.3 (1.18), 538.5 (1.14)", "LAK, whole hole": "535.9 (1.08), 538.4 (0.80)"}, "edge_eV": {"r²SCAN, whole hole": 532.25, "r²SCAN, half a hole": 532.33, "LAK, whole hole": 532.24}, "mean_energy_eV": {"r²SCAN, whole hole": 538.26, "r²SCAN, half a hole": 538.62, "LAK, whole hole": 538.22}}, "absorption_with_the_defect": {"cross-section_in_Mb_at_every_0.5_eV_from_528_eV": {"r²SCAN, whole hole": "0.00 0.00 0.00 0.00 0.00 0.00 0.03 0.10 0.23 0.44 0.77 0.99 1.02 1.00 0.98 1.04 1.12 1.02 0.75 0.61 0.58 0.57 0.56 0.51 0.47 0.47 0.44 0.39 0.35 0.34 0.34 0.33 0.34 0.34 0.34 0.34 0.34 0.35 0.34 0.34 0.38", "r²SCAN, half a hole": "0.00 0.00 0.00 0.00 0.00 0.02 0.06 0.17 0.29 0.42 0.58 0.77 0.94 1.04 1.05 1.19 1.38 1.25 0.97 0.84 0.84 0.83 0.74 0.66 0.66 0.62 0.55 0.48 0.43 0.42 0.40 0.40 0.41 0.42 0.41 0.39 0.39 0.39 0.37 0.39 0.44", "LAK, whole hole": "0.00 0.00 0.00 0.00 0.00 0.01 0.05 0.13 0.26 0.49 0.80 0.92 0.92 0.92 0.97 1.04 1.09 0.99 0.75 0.60 0.55 0.53 0.53 0.50 0.45 0.45 0.42 0.38 0.34 0.34 0.34 0.32 0.32 0.33 0.34 0.34 0.34 0.34 0.34 0.34 0.38"}, "peaks_in_eV_(and_Mb)": {"r²SCAN, whole hole": "533.9 (1.02), 536.1 (1.13)", "r²SCAN, half a hole": "536.0 (1.39)", "LAK, whole hole": "536.0 (1.09)"}, "edge_eV": {"r²SCAN, whole hole": 532.07, "r²SCAN, half a hole": 531.82, "LAK, whole hole": 531.97}, "mean_energy_eV": {"r²SCAN, whole hole": 538.29, "r²SCAN, half a hole": 538.53, "LAK, whole hole": 538.26}}, "change_from_the_perfect_film_eV": {"edge": {"r²SCAN, whole hole": -0.17, "r²SCAN, half a hole": -0.51, "LAK, whole hole": -0.27}, "mean energy": {"r²SCAN, whole hole": 0.02, "r²SCAN, half a hole": -0.09, "LAK, whole hole": 0.04}}, "run_times": ["r²SCAN ground state, with core levels and field gradients, in VASP, 2 runs (173 to 174 atoms): 475 to 957 s each on 16 vCPUs (AMD EPYC, Intel Xeon).", "r²SCAN single point with a core hole, and its absorption at that density, in VASP, 2 runs (173 to 174 atoms): 2,213 to 2,470 s each on 16 vCPUs (AMD EPYC, Intel Xeon).", "r²SCAN single point with half a core hole, and its absorption at that density, in VASP, 2 runs (173 to 174 atoms): 1,902 to 2,168 s each on 16 vCPUs (AMD EPYC).", "LAK single point with a core hole, and its absorption at that density, in VASP, 2 runs (173 to 174 atoms): 2,083 to 2,517 s each on 16 vCPUs (AMD EPYC, Intel Xeon).", "LAK ground state, with core levels and field gradients, in VASP, 2 runs (173 to 174 atoms): 862 to 956 s each on 16 vCPUs (AMD EPYC)."]}